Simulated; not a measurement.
{"formula": "WSe2", "space_group": "P6_3/mmc", "property": "a dopant's or impurity's charge states, levels and formation energy", "of": {"defect": "interstitial H"}, "series": ["Guests between the atoms in WSe2 (P6_3/mmc)", "H between the atoms in different crystals"], "results": {"r²SCAN+rVV10": {"method": {"name": "r²SCAN+rVV10 supercell at one k-point, searched from several starting structures in PBEsol, corrected for its size, and set against HSE06's band edges, with the energies of the states that are stable or nearly so from a larger supercell of 114 atoms at four k-points", "program": "VASP 6.6.1 for the supercells and the alignment of the band edges, and our DFT code for the host's permittivities, gap in HSE06 and competing phases, with our own scripts for the search, the relaxations and the size correction", "known_error": "As it's run here, this method wasn't tested against measurement for this sort of defect. Formation energies were checked only for 8 interstitial 3d metals in Si, and were 0.43 eV (16%) from measured ones on average, and mostly too low.", "formation_energies": "They are VASP's, all lowered by 0.01 eV, which is our DFT code's difference from it on single points at a charge of +1, each with its own elements. That is because VASP's PAW files here are lighter."}, "values": {"host_band_gap_in_HSE06_eV": 1.5, "stable_charges": [1, 0, -1], "transition_levels": [{"charges": "+1/0", "above_valence_band_eV": 1.22, "below_conduction_band_eV": 0.29}, {"charges": "0/-1", "above_valence_band_eV": 1.46, "below_conduction_band_eV": 0.04}], "formation_energy_with_fermi_level_at_valence_band_top_eV": {"+1": 0.87, "0": 2.08, "-1": 3.55}, "formation_energy_with_fermi_level_in_mid_gap_eV": 1.62, "growth_for_these_energies": {"favours_the_defect": "most", "chemical_potentials_from_elements_at_0_K_eV": {"H": -0.71}, "in_equilibrium_with": ["H₂ gas at 1000 K and 1 bar"]}, "unpaired_electrons": {"+1": 0, "0": 1, "-1": 0}}, "bader_charges": {"method": "Bader's partition of r²SCAN+rVV10's density in our DFT code, on VASP's structures and spins, in units of e. They are usually much smaller than formal charges.", "by_the_cell's_charge": {"+1": {"guest": -0.4, "nearest_neighbours": [{"element": "W", "count": 3, "mean_charge": 1.27, "in_the_perfect_crystal": 1.17}]}, "0": {"guest": -0.35, "nearest_neighbours": [{"element": "W", "count": 3, "mean_charge": 1.24, "in_the_perfect_crystal": 1.17}]}, "−1": {"guest": -0.34, "nearest_neighbours": [{"element": "W", "count": 2, "mean_charge": 1.25, "in_the_perfect_crystal": 1.17}]}}}, "second_code": {"method": "Our DFT code repeated the stable states in r²SCAN+rVV10 as single points on VASP's structures and spins, with its own PAW files and its own energies of the elements. It then searched each for a lower electronic state, with the spin free and the atoms held. The structures, the band edges, any change in a larger supercell and any hydrogen-like estimate are taken from the first calculation, so those aren't checked.", "levels_above_valence_band": {"(+1/0)": {"VASP_eV": 1.22, "dft_eV": 1.22, "difference_as_percent_of_the_gap": 0.5}, "(0/−1)": {"VASP_eV": 1.46, "dft_eV": 1.47, "difference_as_percent_of_the_gap": 0.5}}, "formation_energy_from_the_elements_in_mid_gap": {"VASP_eV": 0.92, "dft_eV": 0.91, "difference_as_percent": -1.0}, "search_by_charge": {"+1": "It found no state more than 0.05 eV lower.", "0": "It found no state more than 0.05 eV lower.", "−1": "It found no state more than 0.05 eV lower."}}, "g0w0": {"method": "Our DFT code ran G₀W₀ from r²SCAN, without spin–orbit coupling, on the host's own cell, with a k-mesh of 5×5×2, and on the defect's closed shells, with the supercell's 54 sites and one k-point. A closed shell's quasiparticle gives the level with the atoms held, and our own code corrects that for the cell's size, taking its charge as a point. It also adds the change that treating the layers as dielectric slabs makes to r²SCAN+rVV10's level in that cell. VASP's energy of the relaxation that follows is added where an electron leaves, and subtracted where one arrives. A level that takes several electrons at once is the mean of its steps. These levels weren't converged in the cell's size or checked against measurements, and a d or f level can depend strongly on the functional from which G₀W₀ starts.", "host's_gap_eV": 1.48, "levels": {"(+1/0)": {"r²SCAN+rVV10's_level_as_percent_of_HSE06's_gap": 81, "G₀W₀'s_level_above_its_valence_band_eV": 1.22, "as_percent_of_its_gap": 82, "steps": [{"from_charge": 1, "to_charge": 0, "G₀W₀'s_level_with_the_atoms_held_eV": 1.36, "r²SCAN+rVV10's_relaxation_energy_eV": 0.16, "change_in_a_larger_supercell_eV": 0.01}]}, "(0/−1)": {"r²SCAN+rVV10's_level_as_percent_of_HSE06's_gap": 97, "G₀W₀'s_level_above_its_valence_band_eV": 1.49, "as_percent_of_its_gap": 100, "steps": [{"from_charge": -1, "to_charge": 0, "G₀W₀'s_level_with_the_atoms_held_eV": 1.43, "r²SCAN+rVV10's_relaxation_energy_eV": 0.14, "change_in_a_larger_supercell_eV": -0.08}]}}}}, "HSE06": {"method": {"name": "HSE06 supercell at one k-point, with the atoms relaxed from where r²SCAN+rVV10 left them after a search in PBEsol, and corrected for its size, with r²SCAN+rVV10's changes of energy in a larger supercell of 114 atoms at four k-points", "program": "Our DFT code, after the semilocal runs in VASP 6.6.1, with our own scripts for the search, the relaxations and the size correction", "known_error": "As it's run here, this method wasn't tested against measurement for this sort of defect."}, "values": {"host_band_gap_eV": 1.51, "stable_charges": [1, 0], "transition_levels": [{"charges": "+1/0", "above_valence_band_eV": 1.16, "below_conduction_band_eV": 0.35}]}}, "DD-RSH-CAM": {"method": {"name": "DD-RSH-CAM supercell at one k-point, with the atoms relaxed from where r²SCAN+rVV10 left them after a search in PBEsol, and corrected for its size, with r²SCAN+rVV10's changes of energy in a larger supercell of 114 atoms at four k-points", "program": "Our DFT code, after the semilocal runs in VASP 6.6.1, with our own scripts for the search, the relaxations and the size correction", "known_error": "As it's run here, this method wasn't tested against measurement for this sort of defect."}, "values": {"host_band_gap_eV": 1.51, "stable_charges": [1, 0], "transition_levels": [{"charges": "+1/0", "above_valence_band_eV": 1.18, "below_conduction_band_eV": 0.32}]}}}, "formation_energy_from_the_elements_in_mid_gap": {"about": "The guest comes from its element at 0 K, and any atom that it replaces returns to its own, so no compound limits their chemical potentials. The Fermi level is in the middle of HSE06's gap, and each method has its own lowest charge there. The elements have r²SCAN's structures and magnetic orders in each method, but for weak moments and moves worth under 0.05 eV, and any change that r²SCAN found in a larger supercell is added in each. Unless it's noted otherwise, the r²SCAN and rev-vdW-DF2 values are VASP's, shifted by our DFT code's difference from it on single points in r²SCAN. The HSE06 value comes from the same code and supercells as its levels, with no dispersion forces. The rev-vdW-DF2 value comes from single points in VASP on r²SCAN's structures and spins, at each charge within 0.5 eV of the lowest in r²SCAN. HSE06's and rev-vdW-DF2's formation energies haven't been checked against measurements.", "r²SCAN+rVV10": {"program": "VASP, shifted towards our DFT code", "charge": 1, "energy_eV": 0.91}, "HSE06": {"program": "our DFT code", "charge": 1, "energy_eV": 1.04, "by_charge_with_fermi_level_at_valence_band_top_eV": {"+1": 0.28, "0": 1.44}}, "rev-vdW-DF2": {"program": "VASP, shifted towards our DFT code", "charge": 1, "energy_eV": 0.83}, "agreement": {"on_the_sign": "they agree", "spread_eV": 0.21, "spread_as_percent_of_the_mean_size": 23}}, "explaining_quantities": {"about": "These are for the first supercell, and the charges that came out stable, except those whose energy is only an estimate. Each functional relaxes from the last one's structure, and stops once it's predicted to gain under 8 meV more (16 in r²SCAN, after its first step), so distances may be a few hundredths of an Å off its own minimum, or still the last one's. One k-point can split bonds that should be equal, by as much as 6% for a soft centre in a narrow gap, and so a splitting of that size doesn't show a real distortion. A guest's move off its site may be false too. Orbitals are Kohn–Sham ones at the supercell's one k-point, which misses the band edges, and count from that functional's own valence-band top with no correction for the cell's charge, so they aren't transition levels. The nearest atoms needn't all be bonded.", "host_band_edges_on_r²SCAN+rVV10's_structure_with_the_mean_potentials_aligned": {"r²SCAN+rVV10": {"valence_band_top_eV": 0.0, "conduction_band_bottom_eV": 1.12}, "HSE06": {"valence_band_top_eV": -0.2, "conduction_band_bottom_eV": 1.3}}, "host_static_permittivity_in_r²SCAN_principal_values": [6.3, 14.6, 14.6], "r²SCAN+rVV10": {"moments_and_shares": "within VASP's atomic spheres", "by_charge": {"+1": {"no_atom_moved_in_this_functional": true, "nearest_atoms_Å": {"W": [1.91, 1.92, 1.92], "Se": [2.55]}, "largest_move_of_a_host_atom_Å": 0.04, "the_cell's_moment_μB": 0, "highest_filled_orbital": {"eV": -0.29, "percent_on_the_guest": 0}, "lowest_empty_orbital": {"eV": 1.08, "percent_on_the_guest": 1}}, "0": {"nearest_atoms_Å": {"W": [1.88, 1.89, 2.12], "Se": [2.54]}, "largest_move_of_a_host_atom_Å": 0.16, "the_cell's_moment_μB": 1, "moment_on_the_guest_μB": 0.0, "highest_filled_orbital": {"eV": 0.91, "percent_on_the_guest": 1}, "lowest_empty_orbital": {"eV": 1.38, "percent_on_the_guest": 0}}, "-1": {"nearest_atoms_Å": {"W": [1.81, 1.82, 2.39], "Se": [2.5]}, "largest_move_of_a_host_atom_Å": 0.31, "the_cell's_moment_μB": 0, "highest_filled_orbital": {"eV": 1.08, "percent_on_the_guest": 1}, "lowest_empty_orbital": {"eV": 1.47, "percent_on_the_guest": 0}}}}, "HSE06": {"moments_and_shares": "Hirshfeld's and Voronoi's, in our DFT code", "by_charge": {"+1": {"no_atom_moved_in_this_functional": true, "nearest_atoms_Å": {"W": [1.91, 1.92, 1.92], "Se": [2.54]}, "largest_move_of_a_host_atom_Å": 0.04, "the_cell's_moment_μB": 0, "highest_filled_orbital": {"eV": -0.33, "percent_on_the_guest": 0}, "lowest_empty_orbital": {"eV": 1.51, "percent_on_the_guest": 6}}, "0": {"nearest_atoms_Å": {"W": [1.83, 1.83, 2.3], "Se": [2.49]}, "largest_move_of_a_host_atom_Å": 0.22, "the_cell's_moment_μB": 1, "moment_on_the_guest_μB": 0.02, "highest_filled_orbital": {"eV": 0.54, "percent_on_the_guest": 7}, "lowest_empty_orbital": {"eV": 1.78, "percent_on_the_guest": 2}}}}, "DD-RSH-CAM": {"moments_and_shares": "Hirshfeld's and Voronoi's, in our DFT code", "by_charge": {"+1": {"nearest_atoms_Å": {"W": [1.91, 1.91, 1.92], "Se": [2.55]}, "largest_move_of_a_host_atom_Å": 0.04, "the_cell's_moment_μB": 0, "highest_filled_orbital": {"eV": -0.32, "percent_on_the_guest": 0}, "lowest_empty_orbital": {"eV": 1.54, "percent_on_the_guest": 6}}, "0": {"nearest_atoms_Å": {"W": [1.86, 1.86, 2.2], "Se": [2.52]}, "largest_move_of_a_host_atom_Å": 0.19, "the_cell's_moment_μB": 1, "moment_on_the_guest_μB": 0.02, "highest_filled_orbital": {"eV": 0.7, "percent_on_the_guest": 8}, "lowest_empty_orbital": {"eV": 1.82, "percent_on_the_guest": 1}}}}}, "structure": {"host": {"relaxed_in": "r²SCAN+rVV10", "relaxed_by": "our DFT code", "cell": {"a": 3.3, "c": 13.151}, "sites": [["W", "2c", "1/3", "2/3", 0.25], ["Se", "4f", "1/3", "2/3", 0.6234]], "starting_structure": "a measured one from the Crystallography Open Database"}, "defect_in_r²SCAN+rVV10": {"supercell_vectors_Å": [[9.9, 0.0, 0.0], [4.95, 8.574, 0.0], [0.0, 0.0, 13.151]], "the_16_nearest_atoms_from_the_guest_by_charge_Å": {"+1": [["W", 1.65, 0.96, -0.01], ["W", -0.02, -1.92, -0.01], ["W", -1.67, 0.95, -0.01], ["Se", 1.66, -0.98, 1.67], ["Se", -0.02, 1.92, 1.67], ["Se", 1.65, -0.98, -1.69], ["Se", -0.02, 1.92, -1.69], ["Se", -1.69, -0.98, 1.67], ["Se", -1.69, -0.98, -1.69], ["W", 3.3, -1.91, -0.01], ["W", -0.01, 3.82, -0.01], ["W", -3.32, -1.91, -0.01], ["Se", 3.29, 1.9, 1.66], ["Se", 3.29, 1.9, -1.68], ["Se", -3.32, 1.9, 1.66], ["Se", -0.01, -3.82, 1.66]], "0": [["W", -1.62, 0.95, 0.0], ["W", 1.64, 0.94, 0.0], ["W", 0.02, -2.12, 0.0], ["Se", -1.63, -1.02, -1.66], ["Se", -1.63, -1.02, 1.66], ["Se", 1.65, -1.02, -1.66], ["Se", 0.0, 1.91, -1.69], ["Se", 0.0, 1.91, 1.7], ["Se", 1.65, -1.02, 1.66], ["W", 0.01, 3.78, 0.0], ["W", -3.29, -1.96, 0.0], ["W", 3.31, -1.96, 0.0], ["Se", 3.3, 1.83, -1.67], ["Se", 3.3, 1.83, 1.67], ["Se", -3.3, 1.84, -1.67], ["Se", -3.3, 1.84, 1.67]], "-1": [["W", -1.59, -0.86, 0.0], ["W", 1.62, -0.83, -0.01], ["W", 0.02, 2.39, -0.01], ["Se", 0.03, -1.82, 1.7], ["Se", 0.03, -1.83, -1.71], ["Se", -1.57, 1.14, 1.63], ["Se", -1.57, 1.14, -1.64], ["Se", 1.63, 1.15, 1.63], ["Se", 1.63, 1.15, -1.64], ["W", 0.02, -3.67, 0.0], ["W", -3.27, 2.07, -0.01], ["W", 3.32, 2.06, 0.0], ["Se", -3.27, -1.72, 1.66], ["Se", -3.27, -1.72, -1.67], ["Se", 3.33, -1.73, 1.64], ["Se", 3.33, -1.73, -1.65]]}}}, "notes": {"on all the methods": ["Charges from +1 to −1 were calculated, in a supercell of 54 atoms whose images lie 9.9 Å apart. There, at one mean-value k-point, away from Γ, VASP relaxed 52 defect structures with PBEsol, and then, with r²SCAN+rVV10, the best at each charge that the defect held. A relaxation stops, often at its first step in the second functional, once it is predicted to gain under 4 meV more in the first or 8 meV in the second (16 after its first step), and that gain is counted. One that runs out of steps may have up to 50 meV left. The size correction (after Kumagai and Oba) uses a static permittivity of 6.4 to 14.6 by axis. That correction takes the crystal as uniform, and served for the search's comparisons of sites, structures and spins in PBEsol and r²SCAN+rVV10, and for relaxation energies. For the formation energies and levels it was then replaced, in each functional and supercell, by a like correction for a Gaussian charge in a stack of dielectric slabs, one for each layer, with 0.7 Å of vacuum between them and the same overall permittivities. That includes a dipole across the nearest gap between layers, whose size was matched to the far atoms' potentials. None of the tests against measurements used the slabs. Of the structures in PBEsol, 36 began from random places, at charges of +1, 0 and −1. Where PBEsol left other forms near the best there, the lowest few were relaxed in r²SCAN+rVV10 too. Last, two in PBEsol began from the best structure of a nearby charge. That stage found no clearly lower state that is counted.", "Each layer's mean position in its plane was held, since in a supercell one defect can make whole layers slide, as it couldn't in a large crystal.", "Only the nearest neighbours are listed, so longer bonds may be left out.", "Every value leaves out spin–orbit coupling, which in r²SCAN+rVV10 narrows the host's gap by 0.08 eV (7%).", "The host was relaxed with its symmetry kept. On a coarser k-mesh that both codes took, VASP's gap with the supercell's PAW files differs from our DFT code's in HSE06 by +0.019 eV (+1.3%), and in DD-RSH-CAM by +0.040 eV (+2.7%).", "DD-RSH-CAM's share of exact exchange comes from the electronic permittivity in r²SCAN, and wasn't made self-consistent. Fitted to the screening in the random-phase approximation on r²SCAN's bands, its inverse range is 1.36 Å⁻¹.", "The search can still miss a lower structure. In 91 settled defects of a random sample, twelve further random starting structures at each charge that they held lowered the least energy at some Fermi level by over 0.1 eV in 11, in r²SCAN's first supercell. The median of those falls was 0.4 eV (17% of the gap), and the largest 1.9 eV. Counting unstable charges too, 27 of 424 states fell by over 0.1 eV. This record's values include no such further random structures.", "To scale any error here, 0.1 eV is 6.7% of this crystal's gap in HSE06. The tests and other runs of ours that the methods' notes cite mostly used earlier builds of the programs."], "on r²SCAN+rVV10": ["Aligned by the mean electrostatic potential, HSE06's valence-band top lies 0.20 eV below r²SCAN+rVV10's, and its conduction-band bottom 0.18 eV above r²SCAN+rVV10's, whose gap is 1.12 eV with the supercell's settings. Unless it is said below, a deep level stays put while those edges move, so its depth changes by that edge's shift.", "With r²SCAN+rVV10, VASP also relaxed the states that are stable or nearly so in a larger supercell, of 114 atoms whose images lie 14.4 Å apart, and corrected them likewise. That changed their energies by +0.01 eV at +1, +0.02 eV at 0, +0.05 eV at 0 with the electron trapped and −0.06 eV at −1. In that cell they and the perfect crystal were last relaxed with four k-points in place of one, which by itself changed their energies by up to 0.01 eV, except that a state with a trapped or a widely spread carrier kept one, and takes that change from a state without it. The results include those changes, while the structures and the relaxation that follows a capture are the first cell's. Any other charge takes the change of the nearest one that was repeated without a trapped carrier. Counting from the valence-band top, the first cell alone gave (+1/0) at 1.20 eV.", "At a charge of +1, it has 3 W at 1.92 Å. At a charge of 0, with one unpaired electron and 58% of the atoms' spin on one W, it has 3 W at 1.88 to 2.12 Å. At a charge of −1, it has 2 W at 1.81 Å.", "By the forces that set off that motion, the phonons' mean energy is 27 meV, and so the Huang–Rhys factor is 6.9. That makes the band 0.17 eV wide at half its height in the cold, and 0.24 eV at 300 K. The two states' parabolas cross 1.4 eV up, which is the classical barrier to capture without light. Any error in HSE06's gap passes into these energies. Stiff modes rule the phonons' mean energy, so the Huang–Rhys factor is a lower bound. In our tests of an earlier version of this method in GaN, emission peaks were 0.15 to 0.9 eV too low, or 4 to 26% of its gap.", "H₂ is taken as no richer than at 1000 K and 1 bar, and all else is at 0 K.", "The level (0/−1) lies inside r²SCAN's own conduction band, and would leave the gap if it moved with that edge to HSE06's. The level (0/−1) lies so near the conduction-band bottom that the charge −1 may not be stable.", "The chemical potentials rest on energies at 0 K in r²SCAN+rVV10, by our DFT code, of the elements, the host and any competing phases, each relaxed within its symmetry and searched for lower magnetic states in small cells. Those phases were picked from lists of known and predicted crystals by earlier calculations and learned potentials' estimates, so one may have been missed. Unmeasured cells that seem to be only the host with a little of the guest weren't counted."], "on HSE06": ["Our DFT code then relaxed the perfect cell and four of the defect's structures in HSE06, on the same lattice but without dispersion forces. The perfect cell's atoms moved by up to 0.01 Å, which gained 0.03 eV, and the defect's structures were given the same moves beforehand. The valence-band top and the gap of 1.51 eV are HSE06's by our DFT code for the crystal's own cell, whose atoms were relaxed likewise, but on a k-mesh and with its symmetry kept. That widened the gap by 0.01 eV.", "At each structure's end our DFT code searched for a lower electronic state, with the net spin free. The atoms were held in that search, so it can miss a state that is lower only once they have moved. For the states that count it found none more than 0.03 eV lower.", "With r²SCAN+rVV10, VASP also relaxed the states that are stable or nearly so in a larger supercell, of 114 atoms whose images lie 14.4 Å apart, and corrected them likewise. That changed their energies by +0.01 eV at +1, +0.02 eV at 0 and −0.06 eV at −1. In that cell they and the perfect crystal were last relaxed with four k-points in place of one, which by itself changed their energies by up to 0.01 eV, except that a state with a trapped or a widely spread carrier kept one, and takes that change from a state without it. HSE06 wasn't run in that cell, and its energies at those charges are given the same changes. Any other charge takes the change of the nearest one that was repeated without a trapped carrier. Where its own electron is spread and not trapped, that state takes the change of the one without it.", "No negative state was found to be stable in the gap (though the crossing (0/−1) lies only 0.02 eV inside the conduction band).", "At a charge of +1, it has 3 W at 1.92 Å. At a charge of 0, with one unpaired electron and 60% of the atoms' spin on one W, it has 2 W at 1.83 Å.", "The defect's own relaxation in HSE06 gained 0.00 eV at +1, 0.04 eV at 0 and 0.02 eV at −1.", "From H₂ gas at 1000 K and 1 bar, whatever else that would form, H⁺ costs 0.99 eV with the Fermi level at the valence-band top.", "The atoms then move, by 4.0 amu^½ Å in mass-weighted distance, and give 0.41 eV to phonons, so the emission peaks at 0.76 eV. By the forces that set off that motion, the phonons' mean energy is 35 meV, and so the Huang–Rhys factor is 12. That makes the band 0.28 eV wide at half its height in the cold, and 0.37 eV at 300 K. The two states' parabolas cross 0.35 eV up, which is the classical barrier to capture without light. Any error in HSE06's gap passes into these energies. Stiff modes rule the phonons' mean energy, so the Huang–Rhys factor is a lower bound. This hybrid's light, as it's calculated here, wasn't checked against measurement."], "on DD-RSH-CAM": ["Our DFT code then relaxed the perfect cell and four of the defect's structures in DD-RSH-CAM, on the same lattice but without dispersion forces. The perfect cell's atoms moved by up to 0.01 Å, which gained 0.02 eV, and the defect's structures were given the same moves beforehand. The valence-band top and the gap of 1.51 eV are DD-RSH-CAM's by our DFT code for the crystal's own cell, whose atoms were relaxed likewise, but on a k-mesh and with its symmetry kept. That widened the gap by 0.01 eV. DD-RSH-CAM's share of exact exchange falls from 100% at short range to 8% at long range, which is the inverse of the crystal's electronic permittivity, and is half way between at 0.4 Å. Where a band edge is made of d levels whose shell isn't full, DD-RSH-CAM's gap can be far too wide: by 1 to 3 eV in the monoxides from MnO to NiO (Liu et al., 2020, J. Phys.: Condens. Matter 32, 015502). In our tests it is 0.7 eV too wide in TiO₂, whose shell is empty, and in LiCoO₂, whose cobalt has no moment, it is 6.5 eV where HSE06 gives 4.2.", "At each structure's end our DFT code searched for a lower electronic state, with the net spin free. The atoms were held in that search, so it can miss a state that is lower only once they have moved. For the states that count it found none more than 0.03 eV lower.", "With r²SCAN+rVV10, VASP also relaxed the states that are stable or nearly so in a larger supercell, of 114 atoms whose images lie 14.4 Å apart, and corrected them likewise. That changed their energies by +0.01 eV at +1, +0.02 eV at 0 and −0.06 eV at −1. In that cell they and the perfect crystal were last relaxed with four k-points in place of one, which by itself changed their energies by up to 0.01 eV, except that a state with a trapped or a widely spread carrier kept one, and takes that change from a state without it. DD-RSH-CAM wasn't run in that cell, and its energies at those charges are given the same changes. Any other charge takes the change of the nearest one that was repeated without a trapped carrier. Where its own electron is spread and not trapped, that state takes the change of the one without it.", "No negative state was found to be stable in the gap (though the crossing (0/−1) lies only 0.02 eV inside the conduction band).", "That puts (+1/0) 0.29 eV and (0/−1) 0.04 eV below HSE06's conduction-band bottom.", "At a charge of +1, it has 3 W at 1.92 Å. At a charge of 0, with one unpaired electron and 57% of the atoms' spin on one W, it has 3 W at 1.86 to 2.20 Å.", "The defect's own relaxation in DD-RSH-CAM gained 0.00 eV at +1, 0.03 eV at 0 and 0.01 eV at −1.", "From H₂ gas at 1000 K and 1 bar, whatever else that would form, H⁺ costs 0.96 eV with the Fermi level at the valence-band top.", "The atoms then move, by 3.2 amu^½ Å in mass-weighted distance, and give 0.28 eV to phonons, so the emission peaks at 0.90 eV. By the forces that set off that motion, the phonons' mean energy is 34 meV, and so the Huang–Rhys factor is 8.3. That makes the band 0.23 eV wide at half its height in the cold, and 0.30 eV at 300 K. The two states' parabolas cross 0.73 eV up, which is the classical barrier to capture without light. Any error in DD-RSH-CAM's gap passes into these energies. Stiff modes rule the phonons' mean energy, so the Huang–Rhys factor is a lower bound. This hybrid's light, as it's calculated here, wasn't checked against measurement."]}, "run_times": ["HSE06 single point, with a search for lower states, in our DFT code (54 atoms): 1,055 s on 8 vCPUs (Intel Xeon).", "HSE06 relaxation, with a search for lower states, in our DFT code (54 atoms): 567 s on 8 vCPUs (AMD EPYC).", "HSE06 band edges of the host in our DFT code, 2 runs (6 atoms): 9 to 20 s each on 16 vCPUs (AMD EPYC, Intel Xeon).", "HSE06 relaxation of the host's own cell in our DFT code (6 atoms): 26 s on 8 vCPUs (Intel Xeon).", "HSE06 relaxation, with a search for lower states, in our DFT code, 4 runs (55 atoms): 17 to 28 s each on one H200.", "DD-RSH-CAM single point, with a search for lower states, in our DFT code (54 atoms): 1,277 s on 8 vCPUs (Intel Xeon).", "DD-RSH-CAM relaxation, with a search for lower states, in our DFT code (54 atoms): 365 s on 8 vCPUs (AMD EPYC).", "DD-RSH-CAM band edges of the host in our DFT code, 2 runs (6 atoms): 11 to 24 s each on 16 vCPUs (AMD EPYC, Intel Xeon).", "DD-RSH-CAM relaxation of the host's own cell in our DFT code (6 atoms): 17 s on 8 vCPUs (Intel Xeon).", "DD-RSH-CAM relaxation, with a search for lower states, in our DFT code, 4 runs (55 atoms): 31 to 38 s each on one H200.", "HSE06 single point of a reference in our DFT code (2 atoms): 5 s on 8 vCPUs (AMD EPYC).", "HSE06 single point, with a search for lower states, in our DFT code (55 atoms): 10 s on one H200.", "DD-RSH-CAM single point of a reference in our DFT code (2 atoms): 7 s on 8 vCPUs (AMD EPYC).", "DD-RSH-CAM single point, with a search for lower states, in our DFT code (55 atoms): 15 s on one H200.", "r²SCAN+rVV10 single point, with a search for lower states, in our DFT code, 4 runs (54 to 55 atoms): 120 to 211 s each on 8 vCPUs (AMD EPYC, Intel Xeon).", "r²SCAN+rVV10 single point of a reference in our DFT code (2 atoms): 4 s on 8 vCPUs (AMD EPYC).", "G₀W₀ of the host in our DFT code (6 atoms): 11 s on 16 vCPUs (AMD EPYC).", "G₀W₀ of a doped supercell in our DFT code, 2 runs (55 atoms): 65 to 80 s each on 16 vCPUs (AMD EPYC)."]}